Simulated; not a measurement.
{"formula": "Sr2NiCuSn4", "space_group": "Amm2", "property": "electric field gradients and quadrupole couplings", "method": {"name": "r²SCAN", "program": "our DFT code", "known_error": "In our tests on 74 crystals, 83 quadrupole couplings of various elements lay typically 10% from the measured ones, and within 25% four times in five, though small ones can be far off."}, "notes": ["The gradients are for atoms at rest. Vzz is the tensor's principal value of largest size. A coupling is the size of eQVzz/h, for the isotope's tabulated quadrupole moment Q (Stone, IAEA, INDC(NDS)-0833, 2021). A site's number counts its element's sites in the structure's order.", "Spin–orbit coupling is left out, which can move the gradients at and beside Sn. In our tests it moved some heavy elements' by next to nothing, and Bi's in Bi₂Se₃ by over half.", "The gradient at Ni is less sure than the known error says. In our repeats of gradients over 0.3 × 10²¹ V/m² that passed our other checks, our DFT code's and VASP's sizes differed by over a quarter at 17 of 48 sites of Ni and 12 of 44 of Ir, against 4% of all others."], "caution": "Some of these results are doubtful; see the notes after them.", "values": {"sites": {"Sr1": {"Vzz_1e21_V_per_m2": 2.05, "asymmetry": 0.8, "isotope": "87Sr", "quadrupole_coupling_size_MHz": 15.1, "highest_NQR_line_MHz": 2.38}, "Sr2": {"Vzz_1e21_V_per_m2": 2.21, "asymmetry": 0.6, "isotope": "87Sr", "quadrupole_coupling_size_MHz": 16.3, "highest_NQR_line_MHz": 2.63}, "Ni": {"Vzz_1e21_V_per_m2": 1.88, "asymmetry": 0.95, "isotope": "61Ni", "quadrupole_coupling_size_MHz": 7.35, "highest_NQR_line_MHz": 4.2}, "Cu": {"Vzz_1e21_V_per_m2": 0.86, "asymmetry": 0.75, "Vzz_axis": "along b", "isotope": "63Cu", "quadrupole_coupling_size_MHz": 4.57, "highest_NQR_line_MHz": 2.49}, "Sn1": {"Vzz_1e21_V_per_m2": -16.0, "asymmetry": 0.53}, "Sn2": {"Vzz_1e21_V_per_m2": 6.69, "asymmetry": 0.5}, "Sn3": {"Vzz_1e21_V_per_m2": 7.67, "asymmetry": 0.11}, "Sn4": {"Vzz_1e21_V_per_m2": 16.0, "asymmetry": 0.97}}}, "structure": {"cell": {"a": 4.527, "b": 4.613, "c": 19.057}, "sites": [["Sr", "2a", 0, 0, 0], ["Sr", "2b", 0.5, 0, 0.2188], ["Ni", "2a", 0, 0, 0.7918], ["Cu", "2b", 0.5, 0, 0.4347], ["Sn", "2a", 0, 0, 0.3588], ["Sn", "2a", 0, 0, 0.6591], ["Sn", "2b", 0.5, 0, 0.5691], ["Sn", "2b", 0.5, 0, 0.8579]], "relaxed_in": "r²SCAN", "starting_structure": "a calculated one from the Open Quantum Materials Database"}, "ground_state": {"method": "r²SCAN", "program": "our DFT code", "energy_above_hull_meV_per_atom": 0, "magnetic_order": "none"}, "notes_on_the_results": {"notes": ["By Löwdin's projections, Cu's d orbitals hold 9.74 electrons, and dxy + dx²−y² − (dxz + dyz)/2 − dz² is +0.01, with z along the axis of Vzz. These counts move charge from anions to cations, so they compare only between sites with like neighbours, and to about 0.03 electron. A positive imbalance makes Vzz more positive, but uneven p orbitals, which aren't counted, often outweigh it.", "At Sr1, Sr2, Ni, Sn1, Sn2, Sn3 and Sn4, a coarser mesh of k-points may change the gradient by up to a quarter, or by 0.04 × 10²¹ V/m² where it is small.", "Where the asymmetry is near 1, Vzz's sign and axis say little."]}, "run_times": {"this_property": ["Our DFT code, r²SCAN single point with electric field gradients, 2 runs (8 atoms): 28 s (1,008 k-points) and 35 s (1,944 k-points) on 16 vCPUs (AMD EPYC).", "Our DFT code, r²SCAN single point (8 atoms, 448 k-points): 64 s on 4 vCPUs (AMD EPYC).", "Together these used 21 vCPU-minutes."]}}